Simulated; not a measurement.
{"formula": "AgZnGa2", "space_group": "C2/c", "property": "Bader charges", "method": {"name": "r²SCAN, with Bader's analysis of the density", "program": "our DFT code", "known_error": "In our tests on over 100 crystals, our DFT code's and VASP's mean charges of an element differed by 0.01 e in the median, and by about 0.3 e at most, in perchlorates, where our DFT code's match a calculation with all the electrons."}, "notes": ["A Bader charge is not an oxidation state: in a salt it's usually smaller, and in an alloy it also counts how the atoms share the space.", "Our own script averages the atoms' charges, and gives any maximum of the density on a bond between two like atoms of a non-metal or metalloid to those atoms.", "Electrons between the atoms, as in an electride, count as an atom's unless the density has a maximum there."], "caution": "The crystal's structure or ground state is in some doubt; see the notes after the results.", "structure": {"cell": {"a": 9.222, "b": 6.751, "c": 4.696, "beta": 112.55}, "sites": [["Ag", "4e", 0, 0.1645, 0.25], ["Zn", "4e", 0, 0.5987, 0.25], ["Ga", "8f", 0.2375, 0.1125, 0.7778]], "relaxed_in": "r²SCAN", "starting_structure": "a calculated one from the Alexandria database"}, "values": {"mean_charges_e": {"Ag": -0.23, "Zn": 0.11, "Ga": 0.06}, "mean_basin_volumes_Å3": {"Ag": 19.1, "Zn": 14.6, "Ga": 16.9}}, "ground_state": {"method": "r²SCAN", "program": "our DFT code", "energy_above_hull_meV_per_atom": 85, "magnetic_order": "none"}, "notes_on_the_results": {"notes": ["The remaining notes are on the crystal's structure and ground state.", "The crystal's relaxation moved far from the starting structure."]}, "run_times": {"this_property": ["Our DFT code, r²SCAN single point with Bader charges (8 atoms, 704 k-points): 10 s on 16 vCPUs (AMD EPYC)."]}}